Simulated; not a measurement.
{"formula": "USnTe4", "space_group": "Cmc2_1", "property": "orbital make-up of the electronic states", "method": {"name": "r²SCAN+rVV10, with Löwdin's projections of the states", "program": "our DFT code", "known_error": "In our tests on 61 crystals, our DFT code and VASP agreed within 0.05 eV on a centre and 1 point on a share nine times in ten, but another choice of orbitals often changes a share by 10 to 60% of itself, and typically moves a centre by 0.1 eV, or by 0.3 for an early metal's d and 0.7 for a metal's p."}, "notes": ["Our DFT code projects the states on free atoms' orbitals, made orthogonal by Löwdin's method, and our own script averages over energy, so counts and shares are approximate.", "A shell's centre is the mean energy of the middle 80% of its filled states, over all its element's atoms, and its marks are the means around their 10% and 90% points. Its count includes its share of the bonds, so a formally empty shell has one too.", "Energies are from the valence-band top, and states are counted down to −12 eV, or −17 for U 6d, Sn 5s, Sn 5p, Te 5s and Te 5p. A shell may have gaps between its marks, so its centre is a mean and needn't be a level. Weight in a distant band can pull a mark far out, and the centre too.", "In reality the 5f states of U are much changed by spin–orbit coupling and by correlation, which are left out, so their figures are only a rough guide.", "The shares of the highest filled and the lowest empty state are means over any states that are degenerate with them. Those within 0.3 eV can differ, since a flatter band nearby can outweigh that state.", "The rest of the states lies in shells that aren't named, such as most elements' outer s, or in no orbital, as between the atoms. Most metals' empty p shells aren't projected on, so their neighbours' counts and shares take in part of that weight.", "The d shell of U is wide enough to take in part of the neighbours' states, so its weight in the filled states can be too high.", "These states are calculated without spin–orbit coupling, which would split Sn 5p and Te 5p.", "The remaining notes are on the crystal's structure and ground state.", "A partly filled 5f shell has several states in r²SCAN, and a calculation can end in one that is up to 0.1 eV per atom above the lowest, with another gap and another ranking of the magnetic orders.", "The ground state's moments on uranium are the spins alone, without the orbital moments that spin–orbit coupling brings. The real moments on uranium, and their order, may be quite different, or they may vanish.", "r²SCAN+rVV10 can choose the wrong magnetic order, or give one to a crystal that really has none."], "caution": "The crystal's structure or ground state is in some doubt; see the notes after the results.", "structure": {"cell": {"a": 4.325, "b": 16.161, "c": 11.217}, "sites": [["U", "4a", 0, 0.0706, 0], ["Sn", "4a", 0, 0.3299, 0.1385], ["Te", "4a", 0, 0.0582, 0.7153], ["Te", "4a", 0, 0.2938, 0.4338], ["Te", "4a", 0, 0.359, 0.6793], ["Te", "4a", 0, 0.4409, 0.9248]], "relaxed_in": "r²SCAN+rVV10", "starting_structure": "a calculated one from the Alexandria database"}, "values": {"filled_shells": {"U 6d": {"electrons_per_atom": 2.6, "centre_eV": null, "lower_mark_eV": null, "upper_mark_eV": -1.1}, "U 5f": {"electrons_per_atom": 2.9, "centre_eV": -0.74, "lower_mark_eV": -2.0, "upper_mark_eV": -0.3}, "Sn 5s": {"electrons_per_atom": 1.9, "centre_eV": -5.81, "lower_mark_eV": -9.1, "upper_mark_eV": -0.9}, "Sn 5p": {"electrons_per_atom": 2.0, "centre_eV": null, "lower_mark_eV": null, "upper_mark_eV": -0.8}, "Te 5s": {"electrons_per_atom": 1.8, "centre_eV": -10.89, "lower_mark_eV": -12.1, "upper_mark_eV": -7.6}, "Te 5p": {"electrons_per_atom": 4.2, "centre_eV": -2.41, "lower_mark_eV": -4.8, "upper_mark_eV": -0.8}}, "shares_within_0.3_eV_of_the_valence_band_top_percent": {"U 5f": 42, "Te 5p": 40, "Sn 5s": 7, "Sn 5p": 6, "U 6d": 3, "Te 5s": 1, "the rest": 1}, "shares_within_0.3_eV_of_the_conduction_band_bottom_percent": {"U 5f": 80, "Te 5p": 11, "U 6d": 4, "Sn 5p": 3, "Te 5s": 1, "the rest": 1}, "shares_of_the_highest_filled_state_percent": {"Te 5p": 62, "Sn 5s": 15, "U 5f": 12, "Sn 5p": 7, "U 6d": 2, "Te 5s": 1, "the rest": 1}, "shares_of_the_lowest_empty_state_percent": {"U 5f": 84, "Te 5p": 11, "U 6d": 2, "Sn 5p": 1, "Te 5s": 1, "the rest": 1}, "other_spins_edge_below_the_valence_band_top_eV": 0.03, "other_spins_edge_above_the_conduction_band_bottom_eV": 0.64, "top_and_bottom_have_opposite_spins": true}, "ground_state": {"method": "r²SCAN+rVV10", "program": "our DFT code", "energy_above_hull_meV_per_atom": 25, "magnetic_order": "ferromagnetic", "kind_of_order_is_decided_in_this_method": false}, "notes_on_the_results": {"notes": ["Part of U 6d lies far down, among the s bands, which pull its lower mark down to −10.8 eV, and can pull its centre too, which comes out at −3.42 eV, so neither is given as a value.", "Part of Sn 5p lies far down, among the s bands, which pull its lower mark down to −10.0 eV, and can pull its centre too, which comes out at −3.30 eV, so neither is given as a value.", "The remaining notes are on the crystal's structure and ground state.", "The magnetic order is undecided, since the lowest states are too close to rank with confidence.", "In r²SCAN+rVV10, a gap as narrow as this crystal's is often half the real one, or less."]}, "run_times": {"this_property": ["Our DFT code, r²SCAN+rVV10 single point with density of states (12 atoms, 147 k-points, 845-point k-mesh for the density of states, spin-polarised): 2.6 min on 16 vCPUs (AMD EPYC)."]}}